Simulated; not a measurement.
{"formula": "CaMnPH", "space_group": "P4/nmm", "property": "band gap", "method": {"name": "HSE06, without phonons or spin–orbit coupling", "program": "dft", "known_error": "In our tests on 44 magnetic insulators of 3d metals, HSE06 missed the measured gap, mostly an edge of absorption, by 0.7 eV on average, and was usually too wide."}, "notes": ["HSE06 can hold up moments and open a false gap in a compound that is really a metal, as many with one d electron or a mixed valence are.", "The remaining notes are on the crystal's structure and ground state.", "r²SCAN can choose the wrong magnetic order, or give one to a crystal that really has none."], "values": {"band_gap_eV": 1.32, "gap_type": "indirect", "valence_top_at": "Z", "conduction_bottom_at": "M", "least_direct_gap_eV": 1.59, "least_direct_gap_at": "Γ"}, "structure": {"origin_choice": 2, "cell": {"a": 3.91, "c": 8.259}, "sites": [["Ca", "2c", 0.25, 0.25, 0.3529], ["Mn", "2a", 0.75, 0.25, 0], ["P", "2c", 0.25, 0.25, 0.8276], ["H", "2b", 0.75, 0.25, 0.5]], "relaxed_in": "r²SCAN", "starting_structure": "a calculated one, made by putting other elements into a structure from the Materials Project or the Crystallography Open Database and relaxing it with the learned potential PET-OMat"}, "ground_state": {"method": "r²SCAN", "program": "dft", "energy_above_hull_meV_per_atom": 0, "band_gap_eV": 0.56, "magnetic_order": "antiferromagnetic"}, "run_times": {"this_property": ["HSE06 single point (8 atoms, 64 k-points, spin-polarised): 10 s on 16 vCPUs (AMD EPYC)."]}}